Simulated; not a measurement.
{"title": "Electromigration: the electrons' wind on Ni as it jumps into a vacancy of NiSi", "method": "Plane-wave PAW DFT, at 570 eV with a Fermi–Dirac smearing of 0.1 eV and no spin–orbit coupling, in a cell of 128 sites at the cold lattice. r²SCAN relaxed this named jump's ends, from shaken starts, and its path, by a nudged elastic band of five images that also tried three routes to the side, and searched its start and top for lower electronic states. Other routes through the crystal weren't searched here. On a spline through that band, and with no further relaxation, 11 images gave self-consistent Hamiltonians on 4×4×4 k-points, which the program projected on s, p and d orbitals on 2×2×2. The highest energy is that of a parabola through the top three. The wind is from our own script, and not from that program. It sets each Hamiltonian into the infinite crystal, solves for the scattered waves at the Fermi level (broadened by 0.06 eV) to all orders, fills them as a current would with one relaxation time for all, and sums their work on the atom and its yielding neighbours. Between images it interpolates the Hamiltonians by a cubic, and takes more points of that wherever the force peaks. PBEsol, RPBE and LAK take the same path, scaled to each one's own volume of the crystal, and start from the same spin state. This is a jump in the bulk, whereas atoms in a thin line mostly move along its boundaries and faces. LAK's energies aren't given.", "our tests": "From cells of 64 sites to ones of 108 or 125, r²SCAN's K changed by 1 to 11% for the own atoms of Al, Cu and Mo, by 9 µΩ·cm (over half of a value near zero) for Rh's, and by 40% for Ni in NiAl. From about 100 sites to twice as many, it changed by 7% for that jump and by 4% for one of Al in CuAl2. Twice as many images changed it by 2% or less for Mn in Cu and Nb in Al3Nb, by 3 and 12 µΩ·cm (17% and nearly all, of values near zero) for Ir in IrAl and Rh in RhSi, and by 6 to 48% for Co in Cu, Rh, Ir, W and Co2Si, whose electronic state seems to switch on the way. A band of 11 images changed it by at most 5% in five crooked jumps, and twice the broadening raised Mo's by 11%. On unrelaxed jumps in PBEsol, a rough second route through the program's own linear response gave the force at the top within about 15% in Cu and Al and 35% in Mo. The single relaxation time is untested, and matters most where electrons and holes nearly cancel.", "lab check": "This method missed its lab check. Against 14 firmly measured effective charges times resistivities, nearly all in noble or simple metals, the main method had the wrong sign in 1 (sodium, whose cold cell distorted), and erred by a factor of 1.7 on average, with a wrong sign counted as tenfold. Against 14 less certain ones it had the wrong sign in 4, and the factor was 3.3. In transition metals its sign was wrong in 3 of 4. Most measurements include the direct force, and laboratories differ severalfold. We found none for Ru, Mo, Rh, Ir, W or a compound.", "host": {"formula": "NiSi", "structure": "MnP type", "space group": "Pnma (62)", "a, b and c in r²SCAN, Å": [5.112, 3.343, 5.573]}, "jump": {"sites": "from the Ni site to another", "length, Å": 2.69, "in units of a, b and c": [-0.02, -0.5, -0.38], "its path, in r²SCAN": "With its copies this jump leads only along chains. By itself it then carries matter only that way, so K along the jump needn't be that of the drift. The path bends 0.5 Å off the straight line."}, "result": {"about": "K is the current's work over the whole jump, divided by the jump's length, the charge e and the current density. It's negative where the atom is pushed along the electrons' flow, towards the anode, and K over the metal's resistivity is the wind's part of this jump's effective charge Z*. The field's direct force isn't in it. An element's measured Z* combines all the jumps that carry it through the crystal, and a solute's also has the flow of vacancies around it.", "the wind's coefficient K, in µΩ·cm, for a current along the jump": {"r²SCAN": -183, "PBEsol": -184, "RPBE": -187, "LAK": -183}, "K with the Fermi level 0.05 eV lower and higher, in r²SCAN": [-185, -178], "direction": "As calculated, with the current along the jump, the wind pushes it along the electrons' flow in each method, and their range is 2% of their mean. K's real sign may be the opposite, since this method often had the wrong sign against the few, uncertain measurements in transition metals.", "K for other currents, over the jump's length in their direction, in r²SCAN": {"along b": -301, "along c": -109}, "the size of its mean force at 10 MA/cm², in r²SCAN, eV/µm": 0.18, "the highest energy over the start, with no current, eV": {"r²SCAN": 2.15, "PBEsol": 2.06, "RPBE": 1.86}, "rates": {"about": "The common logarithm of (kT/h) exp(−E/kT), per second, for this jump once the vacancy is there, with the highest energy as E. The prefactor is assumed, so it may be a power of ten or two off. In our tests, larger cells changed such barriers by up to 7%, or by up to about 2.5 powers of ten at 105 °C.", "105 °C": {"r²SCAN": -15.8, "PBEsol": -14.6, "RPBE": -11.9}, "400 °C": {"r²SCAN": -2.9, "PBEsol": -2.3, "RPBE": -0.8}}}, "along the path, in r²SCAN": {"the atom's progress along the jump at each image, Å": [-0.03, 0.17, 0.4, 0.68, 1.0, 1.33, 1.64, 1.96, 2.28, 2.53, 2.72], "energy at each image, eV": [0.0, 0.19, 0.7, 1.41, 1.95, 2.15, 2.01, 1.36, 0.59, 0.14, 0.0], "K in each stretch between images, µΩ·cm": [177, 112, -65, -279, -521, -571, -385, -111, 108, 200], "its nearest atoms in r²SCAN, Å": {"at the start": ["1 Si at 2.27", "2 Si at 2.30", "2 Si at 2.35", "1 Si at 2.37", "2 Ni at 2.63", "1 Ni at 2.65"], "at the top": ["1 Si at 2.13", "1 Si at 2.21", "1 Si at 2.24", "1 Ni at 2.50"]}, "the whole defect's resistivity, µΩ·cm per at.%": {"by our script, with Ziman's formula, along the jump": {"at the start": 12.5, "at the middle image": 36.5}, "at the start, as a mean over directions": {"by that formula": 12.0, "by the program's own solver, in r²SCAN": 10.9}}}, "series": ["The electrons' wind on the host atoms in conductors for wiring"], "structures, in r²SCAN": {"crystal": {"primitive vectors, Å": [[0.0, -3.3428, 0.0], [-5.1118, 0.0, 0.0], [0.0, 0.0, -5.5733]], "atoms, Å": ["Ni -5.0729 -2.5071 -1.7332", "Ni -2.5949 -0.8357 -4.5198", "Ni -0.039 -0.8357 -3.8401", "Ni -2.517 -2.5071 -1.0535", "Si -4.1978 -2.5071 -5.1098", "Si -3.47 -0.8357 -2.3232", "Si -0.914 -0.8357 -0.4635", "Si -1.6419 -2.5071 -3.2501"], "supercell, in primitive vectors": [[-2, 2, 0], [-2, -2, 0], [2, 0, 2]]}, "the jump's two sites, Å": [[-5.0729, -2.5071, -1.7332], [-5.1508, -4.1785, -3.8401]], "the atom and its nearest at the start, from its first site": ["Ni -0.002 0.028 0.013", "Si -1.645 -0.03 -1.555", "Si -0.955 1.684 1.287", "Si -0.94 -1.671 1.242", "Si 1.469 -1.671 -0.69", "Si 0.873 0.009 2.2", "Si 1.609 1.662 -0.592", "Ni 2.542 -0.031 0.665", "Ni -2.546 -0.001 0.668", "Ni -0.068 1.602 -2.124", "Ni 0.004 3.332 -0.006", "Ni -0.002 -3.369 0.013", "Si 0.869 -0.112 -3.331", "Si 3.423 -0.005 -1.513", "Ni -0.079 -1.672 3.454", "Ni -0.076 1.678 3.477", "Si -3.492 1.669 -0.606", "Si -3.498 -1.671 -0.597", "Si -1.667 3.329 -1.525", "Si -1.646 -3.313 -1.555"], "the atom and its nearest at the top, from its first site": ["Ni 0.363 -0.642 -1.273", "Si 1.892 -1.846 -0.416", "Si -1.746 -0.001 -1.485", "Si 0.876 -0.052 -3.376", "Ni -0.104 1.646 -2.159", "Si 1.506 1.583 -0.575", "Ni 2.494 -1.665 -2.708", "Si -0.913 -1.467 1.11", "Ni 0.023 -3.233 0.017", "Ni 2.617 0.029 0.683", "Si 3.449 0.055 -1.506", "Si -1.627 -3.267 -1.557", "Si 0.841 -3.207 -3.341", "Si -0.968 -1.708 -4.224", "Si 0.875 0.045 2.102", "Ni 2.473 1.692 -2.801", "Ni -2.692 -1.669 -2.798", "Si -0.958 1.553 1.258", "Ni -2.621 0.014 0.677", "Si -3.509 -1.676 -0.612", "Si -0.967 1.686 -4.337"]}, "run_times": ["r²SCAN relaxation of the perfect crystal (8 atoms): 19 s on 8 vCPUs (AMD EPYC).", "r²SCAN relaxations and nudged elastic band in the DFT code (127 atoms): 3,722 s on 16 vCPUs (AMD EPYC).", "r²SCAN single points along a jump, with their models in local orbitals, in the DFT code (127 atoms): 5,197 s on 32 vCPUs (AMD EPYC).", "PBEsol stresses of the perfect crystal, for its volume, in the DFT code (8 atoms): 35 s on 8 vCPUs (AMD EPYC).", "PBEsol single points along a jump, with their models in local orbitals, in the DFT code (127 atoms): 10,203 s on 32 vCPUs (Intel Xeon).", "RPBE stresses of the perfect crystal, for its volume, in the DFT code (8 atoms): 35 s on 8 vCPUs (AMD EPYC).", "RPBE single points along a jump, with their models in local orbitals, in the DFT code (127 atoms): 4,282 s on 32 vCPUs (Intel Xeon).", "LAK stresses of the perfect crystal, for its volume, in the DFT code (8 atoms): 39 s on 8 vCPUs (AMD EPYC).", "LAK single points along a jump, with their models in local orbitals, in the DFT code (127 atoms): 8,306 s on 32 vCPUs (Intel Xeon).", "r²SCAN residual resistivity in the DFT code (127 atoms): 288 s on 16 vCPUs (AMD EPYC)."]}